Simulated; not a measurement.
{"formula": "Ba4MnPa3O12", "space_group": "Im-3m", "property": "Bader charges", "method": {"name": "r²SCAN, with Bader's analysis of the density", "program": "our DFT code", "known_error": "In our tests on over 100 crystals, our DFT code's and VASP's mean charges of an element differed by 0.01 e in the median, and by about 0.3 e at most, in perchlorates, where our DFT code's match a calculation with all the electrons."}, "notes": ["A Bader charge is not an oxidation state: in a salt it's usually smaller, and in an alloy it also counts how the atoms share the space.", "Our own script averages the atoms' charges, and gives any maximum of the density on a bond between two like atoms of a non-metal or metalloid to those atoms.", "Electrons between the atoms, as in an electride, count as an atom's unless the density has a maximum there.", "The values leave out spin–orbit coupling.", "The remaining notes are on the crystal's structure and ground state.", "Few compounds of Pa have been made, so a missing competing phase is likelier than usual.", "Without a U, r²SCAN can turn an insulating oxide or halide with moments into a metal.", "r²SCAN can give a metal moments that are too large, or that the real one lacks, and can choose the wrong order."], "caution": "The crystal's structure or ground state is in some doubt; see the notes after the results.", "structure": {"cell": {"a": 8.783}, "sites": [["Ba", "8c", 0.25, 0.25, 0.25], ["Mn", "2a", 0, 0, 0], ["Pa", "6b", 0, 0.5, 0.5], ["O", "12d", 0.25, 0, 0.5], ["O", "12e", 0.2558, 0, 0]], "relaxed_in": "r²SCAN", "starting_structure": "a calculated one from the Alexandria database"}, "values": {"mean_charges_e": {"Ba": 1.59, "Mn": 1.53, "Pa": 2.77, "O": -1.35}, "mean_basin_volumes_Å3": {"Ba": 25.0, "Mn": 10.5, "Pa": 15.4, "O": 15.2}}, "ground_state": {"method": "r²SCAN", "program": "our DFT code", "energy_above_hull_meV_per_atom": 84, "magnetic_order": "ferromagnetic"}, "notes_on_the_results": {"notes": ["The remaining notes are on the crystal's structure and ground state.", "The Mn ions lie on a symmetry axis and, by a rough count from the net moment, may have their d level partly filled. Uniform strains that split it led to no clearly lower state, but no run started from a Jahn–Teller distortion that alternates from ion to ion. So r²SCAN could have missed a gap that needs such a distortion, or an order of the orbitals or charges.", "The ground state's Fermi level lies about 0.1 eV above a gap of about 1.6 eV, with 1 electron between them for every 20 atoms, and about 0.2 eV below a gap of about 0.5 eV, with 2 holes between them for every 20 atoms. A functional without exact exchange, or a high symmetry, can spread out a carrier that the real crystal traps. r²SCAN puts the filled 5f levels of protactinium too high and the empty ones too low, which can close a gap, and then makes its magnetic order unreliable."]}, "run_times": {"this_property": ["Our DFT code, r²SCAN single point with Bader charges (20 atoms, 256 k-points, spin-polarised): 40 s on 16 vCPUs (AMD EPYC)."]}}